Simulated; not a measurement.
{"formula": "MgRh2Sn2", "space_group": "P4/mbm", "property": "orbital make-up of the electronic states", "method": {"name": "r²SCAN, with Löwdin's projections of the states", "program": "our DFT code", "known_error": "In our tests on 61 crystals, our DFT code and VASP agreed within 0.05 eV on a centre and 1 point on a share nine times in ten, but another choice of orbitals often changes a share by 10 to 60% of itself, and typically moves a centre by 0.1 eV, or by 0.3 for an early metal's d and 0.7 for a metal's p."}, "notes": ["Our DFT code projects the states on free atoms' orbitals, made orthogonal by Löwdin's method, and our own script averages over energy, so counts and shares are approximate.", "A shell's centre is the mean energy of the middle 80% of its filled states, over all its element's atoms, and its marks are the means around their 10% and 90% points. Its count includes its share of the bonds, so a formally empty shell has one too.", "Energies are from the Fermi level, and states are counted down to −12 eV, or −17 for Sn 5s and Sn 5p. A shell may have gaps between its marks, so its centre is a mean and needn't be a level. Weight in a distant band can pull a mark far out, and the centre too.", "Densities of states are of both spins, and are converged to about 5%, except beside narrow peaks and in dips. Those at the Fermi level are averaged over about 0.1 eV, so beside a steep edge they take in its tail.", "The rest of the states lies in shells that aren't named, such as most elements' outer s, or in no orbital, as between the atoms. Most metals' empty p shells aren't projected on, so their neighbours' counts and shares take in part of that weight.", "These states are calculated without spin–orbit coupling, which would split Sn 5p."], "structure": {"cell": {"a": 7.231, "c": 3.44}, "sites": [["Mg", "2a", 0, 0, 0], ["Rh", "4g", 0.1445, 0.6445, 0], ["Sn", "4h", 0.3467, 0.8467, 0.5]], "relaxed_in": "r²SCAN", "starting_structure": "a calculated one from the Alexandria database"}, "values": {"filled_shells": {"Rh 4d": {"electrons_per_atom": 8.6, "centre_eV": -2.78, "lower_mark_eV": -4.8, "upper_mark_eV": -1.1}, "Sn 5s": {"electrons_per_atom": 1.4, "centre_eV": -8.51, "lower_mark_eV": -10.3, "upper_mark_eV": -4.8}, "Sn 5p": {"electrons_per_atom": 2.8, "centre_eV": -3.95, "lower_mark_eV": -7.0, "upper_mark_eV": -1.0}}, "states_at_the_fermi_level_per_eV_per_atom": 0.23, "mean_states_per_eV_per_atom_in_ranges_from_the_fermi_level": {"−1.5 to 0 eV": 0.5, "−0.3 to 0 eV": 0.28, "0 to 0.3 eV": 0.2, "0 to 1.5 eV": 0.39}, "shares_at_the_fermi_level_percent": {"Rh 4d": 46, "Sn 5p": 36, "Sn 5s": 6, "the rest": 12}, "states_at_the_fermi_level_per_eV_per_atom_of_its_element": {"Rh 4d": 0.27, "Sn 5s": 0.033, "Sn 5p": 0.21}}, "ground_state": {"method": "r²SCAN", "program": "our DFT code", "energy_above_hull_meV_per_atom": 93, "magnetic_order": "none"}, "notes_on_the_results": {"notes": ["Within 1.5 eV of the Fermi level the density of states, per eV and atom and averaged over about 0.1 eV, is highest (0.66) at −1.20 eV. It stays above half of that from −1.58 to −0.28 eV, which reaches beyond those 1.5 eV. Within 1.5 eV of the Fermi level it is lowest (0.20) at +0.20 eV."]}, "run_times": {"this_property": ["Our DFT code, r²SCAN single point with density of states (10 atoms, 250 k-points, 1,539-point k-mesh for the density of states): 12 s on 16 vCPUs (Intel Xeon)."]}}